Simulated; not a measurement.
{"formula": "Hf2ReRh", "space_group": "Fm-3m", "property": "plasma frequency and Fermi velocity", "method": {"name": "r²SCAN", "program": "The DFT code and BoltzTraP2 26.3.1", "known_error": "In our tests on 28 metals, its plasma frequencies missed the measured ones by 13% in the median and were mostly too high, most of all in the magnets Fe and FeSn, at 1.7 and 2.6 times the measured."}, "notes": ["BoltzTraP2 interpolated the bands from 4495 irreducible k-points. The sums over the Fermi surface are at 300 K, without spin–orbit coupling. The plasma frequency is Drude's, unscreened. All electrons are taken to have one mean free path λ, which isn't calculated. Correlations that make electrons heavier are left out."], "values": {"plasma_frequency_eV": 2.98, "rms_fermi_velocity_1e5_m_per_s": 5.4, "resistivity_times_mean_free_path_1e-16_ohm_m2": 31.7}, "structure": {"cell": {"a": 6.508}, "sites": [["Hf", "8c", 0.25, 0.25, 0.25], ["Re", "4a", 0, 0, 0], ["Rh", "4b", 0.5, 0.5, 0.5]], "relaxed_in": "r²SCAN", "starting_structure": "a calculated one from the Materials Project"}, "ground_state": {"method": "r²SCAN", "program": "dft", "energy_above_hull_meV_per_atom": 25, "magnetic_order": "none"}, "notes_on_the_results": {"notes": ["On their own k-mesh, these sums have 0.20 states per eV and atom at the Fermi level.", "The remaining notes are on the crystal's structure and ground state.", "The crystal lies 25 meV per atom above another structure of this formula, one from Alexandria in space group P4/mmm."]}, "run_times": {"this_property": ["r²SCAN single point with band energies, 9 runs (4 atoms, 9×9×9 k-mesh): from 10 s (bands at 45 k-points) to 22 s (bands at 320 k-points) on 4 vCPUs (Intel Xeon), summing to 2.5 min.", "r²SCAN single point with band energies, 3 runs (4 atoms, 9×9×9 k-mesh): from 11 s (bands at 2,247 k-points) to 16 s (bands at 2,248 k-points) on 16 vCPUs (Intel Xeon), summing to 39 s.", "BoltzTraP2, band interpolation and Boltzmann transport, 5 runs (4 atoms, 4 bands): from 9 s (104 irreducible k-points) to 37 s (1,661 irreducible k-points) on 4 vCPUs (Intel Xeon), summing to 79 s.", "BoltzTraP2, band interpolation and Boltzmann transport (4 atoms, 4 bands, 4,495 irreducible k-points): 3.8 min on 32 vCPUs (AMD EPYC).", "Together these used 2.4 vCPU-hours."]}}